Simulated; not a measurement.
{"formula": "Th2Au", "space_group": "I4/mcm", "property": "orbital make-up of the electronic states", "method": {"name": "r²SCAN, with Löwdin's projections of the states", "program": "our DFT code", "known_error": "In our tests on 61 crystals, our DFT code and VASP agreed within 0.05 eV on a centre and 1 point on a share nine times in ten, but another choice of orbitals often changes a share by 10 to 60% of itself, and typically moves a centre by 0.1 eV, or by 0.3 for an early metal's d and 0.7 for a metal's p."}, "notes": ["Our DFT code projects the states on free atoms' orbitals, made orthogonal by Löwdin's method, and our own script averages over energy, so counts and shares are approximate.", "A shell's centre is the mean energy of the middle 80% of its filled states, over all its element's atoms, and its marks are the means around their 10% and 90% points. Its count includes its share of the bonds, so a formally empty shell has one too.", "Energies are from the Fermi level, and states are counted down to −12 eV, or −17 for Th 6d. A shell may have gaps between its marks, so its centre is a mean and needn't be a level. Weight in a distant band can pull a mark far out, and the centre too.", "Densities of states are of both spins, and are converged to about 5%, except beside narrow peaks and in dips. Those at the Fermi level are averaged over about 0.1 eV, so beside a steep edge they take in its tail.", "The rest of the states lies in shells that aren't named, such as most elements' outer s, or in no orbital, as between the atoms. Most metals' empty p shells aren't projected on, so their neighbours' counts and shares take in part of that weight.", "The d shell of Th is wide enough to take in part of the neighbours' states, so its weight in the filled states and at the Fermi level can be too high.", "The f shell of Th is empty in the free atom, so its count is mixed in from other states, and its weight in the filled states and at the Fermi level depends much on the projection.", "These states are calculated without spin–orbit coupling, which would split Au 5d, Th 5f and Th 6d."], "structure": {"cell": {"a": 7.461, "c": 6.03}, "sites": [["Th", "8h", 0.1573, 0.6573, 0], ["Au", "4a", 0, 0, 0.25]], "relaxed_in": "r²SCAN", "starting_structure": "a measured one from the Crystallography Open Database"}, "values": {"filled_shells": {"Th 6d": {"electrons_per_atom": 3.0, "centre_eV": -1.6, "lower_mark_eV": -5.2, "upper_mark_eV": -0.3}, "Th 5f": {"electrons_per_atom": 0.4, "centre_eV": -1.26, "lower_mark_eV": -5.2, "upper_mark_eV": -0.1}, "Au 5d": {"electrons_per_atom": 9.4, "centre_eV": -5.36, "lower_mark_eV": -6.0, "upper_mark_eV": -4.3}}, "states_at_the_fermi_level_per_eV_per_atom": 1.14, "mean_states_per_eV_per_atom_in_ranges_from_the_fermi_level": {"−1.5 to 0 eV": 1.09, "−0.3 to 0 eV": 1.04, "0 to 0.3 eV": 1.35, "0 to 1.5 eV": 1.26}, "shares_at_the_fermi_level_percent": {"Th 6d": 61, "Th 5f": 22, "Au 5d": 3, "the rest": 14}, "states_at_the_fermi_level_per_eV_per_atom_of_its_element": {"Th 6d": 1.04, "Th 5f": 0.38, "Au 5d": 0.11}}, "ground_state": {"method": "r²SCAN", "program": "our DFT code", "energy_above_hull_meV_per_atom": 0, "magnetic_order": "none"}, "notes_on_the_results": {"notes": ["Within 1.5 eV of the Fermi level the density of states, per eV and atom and averaged over about 0.1 eV, is highest (1.99) at the upper end of that range. Within 1.5 eV of the Fermi level it is lowest (0.70) at −1.45 eV."]}, "run_times": {"this_property": ["Our DFT code, r²SCAN single point with density of states (6 atoms, 8×8×8 k-mesh, 14×14×14 k-mesh for the density of states): 17 s on 16 vCPUs (AMD EPYC)."]}}